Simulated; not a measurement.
{"formula": "Ba2GdInTe5", "space_group": "Cmc2_1", "property": "the gap in a hybrid made for molecules, with unscreened exchange at long range", "method": {"name": "a long-range corrected hybrid, starting from the crystal as relaxed in r²SCAN+rVV10", "program": "dft", "settings": {"hybrid": "CAM-B3LYP"}, "run_in": "CAM-B3LYP", "as_run": ["The DFT code calculated the crystal as relaxed in r²SCAN+rVV10, with no atom moved and in its magnetic order, in CAM-B3LYP, which has 19% exact exchange at short range and 65% at long range, with parameters fitted to molecules."], "in_general": "CAM-B3LYP (Yanai et al., 2004) and LC-ωPBE (Vydrov and Scuseria, 2006) lack a crystal's screening. Spin–orbit coupling and zero-point motion are left out. Allowing for those, in our tests CAM-B3LYP's gaps were 1 to 3 eV too wide in semiconductors and main-group oxides, and LC-ωPBE's 4 to 5, reaching 5 and 7 with partly filled d shells. CAM-B3LYP was within about 1 eV in alkali halides and alkaline-earth fluorides. The DFT code gives the levels and the moments. Our own scripts find the band edges, taking levels between the k-mesh's points from a like hybrid of shorter range.", "caveats": ["Spin–orbit coupling, which is left out, may narrow this gap. In our tests on 257 tellurides, pooled over methods from PBE and r²SCAN to hybrids and G₀W₀, it took 0.2 eV off the gap in the median, and up to 0.6."]}, "notes": ["The DFT code calculated the crystal as relaxed in r²SCAN+rVV10, with no atom moved and in its magnetic order, in CAM-B3LYP, which has 19% exact exchange at short range and 65% at long range, with parameters fitted to molecules."], "values": {"band_gap_by_CAM-B3LYP_in_eV": 3.78}, "structure": {"cell": {"a": 4.56, "b": 20.265, "c": 14.185}, "sites": [["Ba", "4a", 0, 0.1189, 0], ["Ba", "4a", 0, 0.1298, 0.3659], ["Gd", "4a", 0, 0.2085, 0.6645], ["In", "4a", 0, 0.4438, 0.2485], ["Te", "4a", 0, 0.048, 0.6315], ["Te", "4a", 0, 0.2925, 0.0196], ["Te", "4a", 0, 0.3102, 0.319], ["Te", "4a", 0, 0.3569, 0.6808], ["Te", "4a", 0, 0.4958, 0.9207]], "relaxed_in": "r²SCAN+rVV10", "starting_structure": "a measured one from the Crystallography Open Database"}, "notes_on_the_results": {"notes": ["Band gap (CAM-B3LYP): 3.78 eV, direct. That is in the zone of the magnetic cell, which is twice as large as the crystal's primitive cell and folds its bands. Spin–orbit coupling, which is left out, may narrow this gap. In our tests on 257 tellurides, pooled over methods from PBE and r²SCAN to hybrids and G₀W₀, it took 0.2 eV off the gap in the median, and up to 0.6. r²SCAN+rVV10's own gap is 1.05 eV, and direct.", "Moments in CAM-B3LYP: Gd 7.02 (7.02 before) μB, with a net moment of 0.00 μB per formula unit."]}, "run_times": {"this_calculation": ["CAM-B3LYP single point (36 atoms, 4 k-points, spin-polarised): 24 min on 32 vCPUs (AMD EPYC).", "The DFT code, double-range-separated hybrid single point with band energies (36 atoms, 4 k-points, bands at 1 k-point, spin-polarised): 16 min on 32 vCPUs (AMD EPYC).", "Together these used 22 vCPU-hours."]}}